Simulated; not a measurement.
{"formula": "TaNiRh2", "space_group": "P4/mmm", "property": "magnetic ground state among collinear orders", "method": {"name": "r²SCAN", "program": "dft", "known_error": "On metals of V to Ni other than oxides and halides in our tests, it told rightly whether a magnet has a net moment or is an antiferromagnet in 82 of 96, made strong magnets' net moments 14% too large on average, and gave moments to 13 of 22 that have no magnetic order. Its competing phases and elements may have used any of our builds. Put on one zero, their energies agreed within 0.13 meV per atom in nine of ten, but about one magnetic run in fifty ended in another state."}, "notes": ["The moments are spins alone, and a site's is that within a sphere whose radius is about 0.4 of its atom's shortest bond.", "The values with spin–orbit coupling rest on a further run, with no atom moved and the spins started along c. All the others leave it out.", "Moments that are too large can reverse the polarisation's sign, as they do in iron.", "In our tests r²SCAN made most magnetic metals' net moments too large, a few by over half. A weak moment can be several times too large, and even a large one may not be real."], "caution": "Some of these results are doubtful; see the notes after them.", "values": {"magnetic_order": "ferromagnetic", "kind_of_order_is_decided_in_this_method": true, "net_moment_μB_per_formula_unit": 0.68, "magnetisation_T": 0.14, "site_moments_μB": {"Ta": -0.08, "Ni": 0.48, "Rh": 0.2}, "spin_polarisation_at_fermi_level_percent": -55, "with_spin_orbit": {"sizes_of_spin_moments_μB": {"Ni": 0.48, "Rh": 0.2}, "net_spin_moment_μB_per_formula_unit": 0.68}, "without_it_on_the_same_k_points": {"sizes_of_spin_moments_μB": {"Ni": 0.48, "Rh": 0.2}, "net_spin_moment_μB_per_formula_unit": 0.67}, "list_of_orders": [{"order": "parallel spins", "energy_meV_per_magnetic_atom": 0}, {"order": "spins opposed in all of the Ni–Ni pairs at 3.68 Å and all at 3.86 Å (0.2 μB on Ni and no moment on Rh)", "energy_meV_per_magnetic_atom": 39}, {"order": "spins opposed in all of the Ni–Ni pairs at 3.68 Å and none at 3.86 Å (0.2 μB on Ni and no moment on Rh)", "energy_meV_per_magnetic_atom": 39}, {"order": "no moments", "energy_meV_per_magnetic_atom": 40}]}, "structure": {"cell": {"a": 3.861, "c": 3.682}, "sites": [["Ta", "1a", 0, 0, 0], ["Ni", "1c", 0.5, 0.5, 0], ["Rh", "2e", 0, 0.5, 0.5]], "relaxed_in": "r²SCAN", "starting_structure": "a calculated one from the Alexandria database"}, "ground_state": {"method": "r²SCAN", "program": "dft", "energy_above_hull_meV_per_atom": 0}, "notes_on_the_results": {"notes": ["By their coarse meshes of k-points, the list's energies can be several meV off.", "The polarisation is averaged over about 0.1 eV, and is negative since it favours the minority spin.", "This is the lowest state found from 11 collinear starts. The list's distances and energies, per Ni, are from rougher runs with fewer k-points, on the structure relaxed from parallel spins. With the two compared states relaxed and with the full k-points, the best other state lies 39 meV per Ni higher."]}}